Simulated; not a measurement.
{"formula": "CaAu2Ga2", "space_group": "I4/mmm", "property": "Bader charges", "method": {"name": "r²SCAN, with Bader's analysis of the density", "program": "our DFT code", "known_error": "In our tests on over 100 crystals, our DFT code's and VASP's mean charges of an element differed by 0.01 e in the median, and by about 0.3 e at most, in perchlorates, where our DFT code's match a calculation with all the electrons."}, "notes": ["A Bader charge is not an oxidation state: in a salt it's usually smaller, and in an alloy it also counts how the atoms share the space.", "Our own script averages the atoms' charges, and gives any maximum of the density on a bond between two like atoms of a non-metal or metalloid to those atoms.", "Electrons between the atoms, as in an electride, count as an atom's unless the density has a maximum there.", "The values leave out spin–orbit coupling."], "caution": "The crystal's structure or ground state is in some doubt; see the notes after the results.", "values": {"mean_charges_e": {"Ca": 1.47, "Au": -1.17, "Ga": 0.43}, "mean_basin_volumes_Å3": {"Ca": 14.5, "Au": 27.7, "Ga": 16.2}}, "structure": {"cell": {"a": 4.209, "c": 11.562}, "sites": [["Ca", "2a", 0, 0, 0], ["Au", "4e", 0, 0, 0.3818], ["Ga", "4d", 0, 0.5, 0.25]], "relaxed_in": "r²SCAN", "starting_structure": "a calculated one from the Open Quantum Materials Database"}, "ground_state": {"method": "r²SCAN", "program": "our DFT code", "energy_above_hull_meV_per_atom": 28, "magnetic_order": "none"}, "notes_on_the_results": {"notes": ["The remaining notes are on the crystal's structure and ground state.", "The crystal lies 28 meV per atom above another structure of this formula, one built by analogy with a form of SrAu₂Ga₂, in space group P4/nmm."]}, "run_times": {"this_property": ["Our DFT code, r²SCAN single point with Bader charges (5 atoms, 864 k-points): 14 s on 4 vCPUs (AMD EPYC)."]}}